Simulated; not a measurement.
{"material": "amorphous Ta₅₅Ti₃₂Si₁₃ oxide", "family": "optical oxide films and glasses", "design": {"base": "Ta", "second": "Ti", "second_percent": 32, "third": "Si", "third_percent": 13, "fourth": null, "fourth_percent": 0}, "nominal_atomic_percent": {"O": 69.47, "Si": 3.97, "Ta": 16.79, "Ti": 9.77}, "method": "One cell of this glass, which learned potentials quenched from the melt and DFT then relaxed. One cell's values scatter about the glass's. Springs kept the hot anions from pairing. So fast a quench leaves more disorder than a real glass has, and the composition may really crystallise or unmix. VASP then calculated the cells in r²SCAN+rVV10 at one k-point, without spin. A cell counts as relaxed if no force is over 0.15 eV/Å. A learned potential proposes how the ions follow a strain or a field, and directions in which it slides are pinned. That can leave one cell's modulus a fifth too high. The moduli are Voigt's averages, an upper bound. Neighbours are counted within 1.32 times the cation's usual distance to its three nearest anions, and their means are over the cations. The mean bond length averages each kind of bond's median. The formation energy is from the elements' crystals and molecules, whose runs had their own cutoff and k-meshes, with no correction. The electrons' responses are plain r²SCAN's. The spectrum is of independent electrons on a finer mesh, with the empty bands raised by HSE06's shift. Tauc's line is fitted where α is 30,000 to 200,000 per cm, and no gap is given where it ends well below the cells' lowest transitions. The index is at 633 nm, from ε∞ in a finite field, with that spectrum's dispersion.", "check_against_measurements": {"summary": "Against measurements on dense films and bulk glasses of oxides and oxynitrides, this method's mean error, and its root-mean-square error in a change, were: density 1% low and 5% (45 cases); Young's modulus 18% low and 21% (29 cases); index 1% high and 3% (34 cases); dielectric constant κ 3% low and 37% (76 cases); Tauc gap 13% low and 23% (31 cases, and 1 with no value). Over amorphous materials of all sorts, they were 1% high and 2% for 50 bond lengths, and 1% high and 13% for 53 coordination numbers. No formation energy or thermal conductivity was compared.", "properties": {"density": {"bar": "met", "least_change_taken_as_resolved": "12%"}, "Young's modulus": {"bar": "missed, with an error in a change of 21% (23% among films), against a bar of 11% and 64% for predicting no change", "least_change_taken_as_resolved": "26%"}, "refractive index": {"bar": "missed, with an error in a change of 4.1% among films, against a bar of 3.5% and 19% for predicting no change", "least_change_taken_as_resolved": "7%"}, "dielectric constant κ": {"bar": "missed, with an error in a change of 37% (45% among films), against a bar of 15% and 90% for predicting no change", "least_change_taken_as_resolved": "57%"}, "Tauc gap": {"bar": "missed, with an error in a change of 23%, against a bar of 9% and 39% for predicting no change", "least_change_taken_as_resolved": "26%"}, "mean bond length": {"bar": "missed, with an error in a change of 2.7% among films, against a bar of 2% and 22% for predicting no change", "least_change_taken_as_resolved": "4%"}, "mean coordination number": {"bar": "missed, with an error in a change of 13% (15% among films), against a bar of 10% and 69% for predicting no change", "least_change_taken_as_resolved": "17%"}}}, "atoms_in_the_cell": {"O": 71, "Si": 4, "Ta": 18, "Ti": 9}, "density_g_per_cm3": 5.993, "youngs_modulus_gpa": 94.521, "mean_coordination": 5.258, "mean_bond_length_angstrom": 1.906, "formation_energy_ev_per_atom": -3.082, "static_dielectric_constant": 17.086, "refractive_index": 2.089, "tauc_gap_ev": 4.575, "bulk_modulus_gpa": 68.279, "shear_modulus_gpa": 37.234, "electronic_dielectric_constant": 4.178, "hse06_gap_between_levels_at_gamma_ev": 4.502, "failures": [], "structure_from_the_learned_potential": {"cubic_cell_side_angstrom": 11.137, "positions_angstrom": {"O": [[9.622, 3.572, 10.474], [6.133, 2.563, 9.717], [3.884, 5.416, 5.782], [11.055, 1.265, 9.64], [7.855, 6.039, 4.09], [8.097, 9.224, 8.12], [5.156, 8.743, 3.664], [4.945, 10.652, 5.544], [8.429, 5.924, 0.957], [6.17, 1.788, 6.901], [1.324, 4.052, 4.467], [2.64, 3.375, 7.126], [8.453, 1.075, 5.615], [6.337, 10.596, 1.586], [6.372, 5.161, 10.337], [0.177, 1.837, 1.183], [7.569, 8.543, 2.655], [3.239, 7.414, 7.226], [5.83, 6.946, 1.508], [7.105, 9.878, 5.027], [2.575, 2.571, 2.087], [8.994, 8.642, 10.704], [5.949, 1.606, 3.954], [5.226, 2.12, 1.483], [10.011, 11.0, 0.982], [10.696, 5.948, 10.394], [6.218, 8.573, 10.768], [9.39, 3.52, 2.099], [8.693, 0.15, 3.172], [2.908, 11.019, 7.28], [3.057, 1.653, 9.108], [2.023, 11.083, 0.715], [5.579, 10.946, 8.294], [6.916, 5.715, 6.589], [1.461, 9.462, 2.689], [10.675, 2.234, 6.925], [1.231, 7.52, 9.361], [1.629, 3.222, 10.754], [9.155, 7.526, 5.984], [1.408, 7.082, 4.111], [0.592, 4.304, 1.685], [0.337, 7.693, 0.96], [8.44, 2.088, 8.37], [9.639, 4.453, 5.039], [7.418, 0.129, 10.082], [3.334, 1.828, 5.022], [4.752, 0.294, 10.726], [3.286, 9.305, 9.451], [3.332, 0.163, 3.118], [9.874, 8.306, 3.216], [3.78, 6.838, 10.916], [9.613, 5.231, 7.672], [10.457, 2.102, 3.764], [10.235, 7.651, 8.46], [10.213, 10.848, 7.523], [2.342, 5.503, 8.856], [0.875, 6.17, 6.681], [0.921, 0.318, 5.318], [10.261, 5.871, 2.749], [2.828, 9.212, 5.127], [3.837, 9.285, 1.449], [4.21, 3.762, 3.809], [9.737, 9.922, 5.315], [5.103, 7.014, 8.794], [0.496, 3.958, 8.644], [7.924, 1.694, 1.042], [0.589, 8.781, 6.595], [0.271, 9.757, 10.145], [5.566, 7.926, 6.11], [5.22, 4.515, 7.994], [4.03, 3.978, 10.169]], "Si": [[2.669, 10.301, 1.974], [5.507, 4.068, 9.526], [1.359, 2.956, 1.151], [5.579, 9.189, 5.145]], "Ta": [[2.537, 3.488, 9.105], [6.625, 0.779, 5.429], [3.917, 11.067, 9.077], [9.798, 9.021, 7.158], [1.855, 7.712, 5.852], [5.109, 6.233, 7.012], [8.698, 5.751, 6.115], [2.964, 3.774, 5.332], [5.639, 8.826, 1.847], [8.54, 6.837, 2.644], [10.204, 2.599, 8.756], [2.734, 11.097, 5.481], [0.316, 5.914, 8.441], [9.969, 4.839, 0.627], [3.116, 7.435, 9.243], [4.192, 2.063, 3.014], [10.707, 3.958, 3.618], [9.472, 1.442, 1.987]], "Ti": [[5.598, 6.747, 10.818], [6.248, 0.906, 0.529], [10.316, 0.725, 5.99], [7.623, 9.439, 9.865], [0.505, 7.932, 2.719], [6.836, 1.32, 8.63], [10.758, 8.128, 10.432], [8.663, 9.694, 3.882], [0.333, 0.151, 11.106]]}}, "structure_relaxed_by_dft": {"cubic_cell_side_angstrom": 11.1, "positions_angstrom": {"O": [[9.583, 3.53, 10.388], [6.146, 2.514, 9.648], [3.766, 5.519, 5.752], [0.002, 1.279, 9.591], [7.749, 6.135, 4.069], [8.131, 9.255, 8.106], [5.163, 8.65, 3.66], [4.936, 10.635, 5.468], [8.356, 5.887, 0.802], [6.142, 1.734, 6.895], [1.257, 4.04, 4.444], [2.619, 3.409, 7.101], [8.441, 1.08, 5.598], [6.171, 10.625, 1.673], [6.395, 5.082, 10.258], [0.168, 1.833, 1.181], [7.521, 8.663, 2.601], [3.26, 7.421, 7.301], [6.126, 6.886, 1.598], [7.108, 9.836, 5.041], [2.54, 2.553, 2.115], [8.95, 8.566, 10.701], [5.941, 1.665, 3.938], [5.186, 2.186, 1.461], [9.969, 10.943, 0.956], [10.668, 5.925, 10.358], [6.18, 8.536, 10.813], [9.33, 3.467, 2.044], [8.629, 0.148, 3.166], [2.918, 10.941, 7.232], [3.042, 1.623, 9.053], [2.027, 11.036, 0.718], [5.567, 10.789, 8.263], [6.864, 5.696, 6.587], [1.377, 9.496, 2.738], [10.645, 2.281, 6.86], [1.259, 7.492, 9.377], [1.636, 3.239, 10.744], [9.115, 7.56, 5.968], [1.358, 7.045, 4.069], [0.576, 4.316, 1.708], [0.399, 7.679, 0.955], [8.449, 1.903, 8.354], [9.555, 4.499, 4.991], [7.363, 0.068, 10.114], [3.319, 1.862, 5.01], [4.731, 0.323, 10.661], [3.286, 9.243, 9.519], [3.323, 0.171, 3.136], [9.751, 8.223, 3.122], [3.904, 6.775, 10.991], [9.593, 5.264, 7.627], [10.361, 2.099, 3.759], [10.241, 7.644, 8.434], [10.277, 10.848, 7.457], [2.367, 5.484, 8.905], [0.958, 6.103, 6.673], [0.957, 0.332, 5.243], [10.048, 5.811, 2.63], [2.872, 9.139, 5.098], [3.772, 9.203, 1.507], [4.174, 3.815, 3.798], [9.779, 9.909, 5.268], [5.14, 6.967, 8.825], [0.507, 3.943, 8.616], [7.872, 1.671, 1.019], [0.629, 8.692, 6.524], [0.246, 9.742, 10.07], [5.55, 7.928, 6.144], [5.147, 4.477, 7.941], [4.044, 3.905, 10.153]], "Si": [[2.629, 10.265, 2.01], [5.492, 4.003, 9.46], [1.34, 2.965, 1.169], [5.574, 9.152, 5.127]], "Ta": [[2.53, 3.457, 9.084], [6.617, 0.78, 5.385], [3.89, 10.984, 9.026], [9.833, 9.037, 7.125], [1.914, 7.622, 5.813], [5.058, 6.241, 7.014], [8.642, 5.786, 6.079], [2.903, 3.81, 5.306], [5.616, 8.821, 1.828], [8.286, 6.846, 2.514], [10.173, 2.575, 8.724], [2.761, 11.046, 5.415], [0.33, 5.897, 8.423], [9.899, 4.831, 0.613], [3.151, 7.365, 9.305], [4.179, 2.1, 3.023], [10.61, 3.974, 3.564], [9.425, 1.42, 1.97]], "Ti": [[5.696, 6.65, 10.856], [6.184, 0.939, 0.543], [10.323, 0.783, 5.907], [7.598, 9.379, 9.842], [0.454, 7.935, 2.713], [6.813, 1.215, 8.595], [10.738, 8.101, 10.396], [8.656, 9.651, 3.876], [0.344, 0.149, 11.064]]}}, "run_times": ["melt and quench on the learned potential PET-MAD-S 1.6 (with VASP's single points, to correct its pressure), 6 runs (98 to 102 atoms): 10,841 to 14,034 s each on 4 vCPUs (AMD EPYC).", "r²SCAN+rVV10 relaxation in VASP, 6 runs (98 to 102 atoms): 568 to 2,191 s each on 16 vCPUs (AMD EPYC, Intel Xeon).", "r²SCAN response to a field in VASP, 4 runs (98 to 102 atoms): 1,949 to 3,143 s each on 16 vCPUs (AMD EPYC, Intel Xeon).", "r²SCAN response to a field in VASP (again, by damped steps, as the Born charges had missed their sum rule), 2 runs (98 atoms): 3,740 to 4,794 s each on 16 vCPUs (AMD EPYC).", "r²SCAN+rVV10 force constants in VASP, 4 runs (98 to 102 atoms): 673 to 969 s each on 16 vCPUs (AMD EPYC).", "r²SCAN+rVV10 elastic constants in VASP, 6 runs (98 to 102 atoms): 1,236 to 2,190 s each on 16 vCPUs (AMD EPYC, Intel Xeon).", "HSE06 levels in VASP, 4 runs (98 to 102 atoms): 203 to 338 s each on 16 vCPUs (AMD EPYC, Intel Xeon).", "r²SCAN optical spectrum in VASP, 4 runs (98 to 102 atoms): 910 to 1,538 s each on 16 vCPUs (AMD EPYC)."]}